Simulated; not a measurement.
{"formula": "KB21H18", "space_group": "C2", "property": "Seebeck coefficient against doping and temperature", "of": {"carriers": "electrons"}, "method": {"name": "Boltzmann equation at a constant relaxation time, on r²SCAN's bands with spin–orbit coupling", "program": "The DFT code and BoltzTraP2 26.3.1", "known_error": "In our only tests with gaps over 1 eV in r²SCAN, on three oxides and TiCoSb, whose gaps reach 2.2 eV, it fell short of all 14 measured coefficients, typically by a third. Our checks add no k-points between the lines that a note describes, so a value can occasionally be off by several times what they show, above all where many bands cross near an edge, as in a supercell."}, "notes": ["Each mass is that of one parabolic band with as many electrons and the same conductivity or Seebeck coefficient.", "While one sign of carrier conducts, the coefficient depends on how the relaxation time changes with energy, and not on its length. The second set of values has scattering in proportion to the density of states, which in doped crystals missed measurements by more, nearly always falling short, and sometimes had the wrong sign.", "The highest power factor is sought among the dopings of 10¹⁷ to 10²¹ per cm³ that give the coefficient the carriers' own sign, and leave the Fermi level within 0.5 eV of the gap.", "Doping only moves the Fermi level in the static crystal's bands, which is crude at 10²¹ per cm³. Phonon drag and polarons are left out, and whether the crystal can be so doped or so heated isn't calculated.", "The remaining notes are on the crystal's structure and ground state.", "The gap in r²SCAN is typically 20 to 30% too narrow, by our tests."], "caution": "Some of these results are doubtful; see the notes after them.", "structure": {"cell": {"a": 12.555, "b": 7.132, "c": 16.903, "beta": 95.56}, "sites": [["K", "2a", 0, -0.03, 0], ["K", "2b", 0, 0.2034, 0.5], ["B", "4c", 0.0197, 0.7564, 0.7096], ["B", "4c", 0.0359, 0.7834, 0.6093], ["B", "4c", 0.0477, 0.5541, 0.6532], ["B", "4c", 0.0717, 0.6978, 0.8393], ["B", "4c", 0.0984, 0.9474, 0.6796], ["B", "4c", 0.1187, 0.5752, 0.75], ["B", "4c", 0.1231, 0.465, 0.8456], ["B", "4c", 0.1332, 0.6286, 0.5805], ["B", "4c", 0.1513, 0.8218, 0.7663], ["B", "4c", 0.1606, 0.6372, 0.9205], ["B", "4c", 0.1632, 0.0997, 0.1755], ["B", "4c", 0.164, 0.8659, 0.5963], ["B", "4c", 0.1764, 0.8574, 0.8714], ["B", "4c", 0.1863, 0.494, 0.6608], ["B", "4c", 0.2087, 0.3362, 0.1821], ["B", "4c", 0.2104, 0.218, 0.0921], ["B", "4c", 0.2363, 0.4323, 0.791], ["B", "4c", 0.2382, 0.8984, 0.6876], ["B", "4c", 0.2402, 0.1916, 0.3678], ["B", "4c", 0.2425, 0.9818, 0.108], ["B", "4c", 0.2478, 0.1609, 0.2632], ["H", "4c", 0.0192, 0.4369, 0.3597], ["H", "4c", 0.018, 0.7298, 0.15], ["H", "4c", 0.0425, 0.8267, 0.4316], ["H", "4c", 0.0656, 0.7806, 0.2692], ["H", "4c", 0.067, 0.1039, 0.6845], ["H", "4c", 0.0658, 0.3371, 0.8565], ["H", "4c", 0.071, 0.0657, 0.1788], ["H", "4c", 0.1246, 0.629, 0.983], ["H", "4c", 0.1292, 0.5558, 0.5168], ["H", "4c", 0.1576, 0.005, 0.9], ["H", "4c", 0.1495, 0.2735, 0.0388], ["H", "4c", 0.1489, 0.4618, 0.1866], ["H", "4c", 0.1575, 0.1683, 0.3954], ["H", "4c", 0.1835, 0.9703, 0.5445], ["H", "4c", 0.2057, 0.8576, 0.0672], ["H", "4c", 0.1979, 0.5192, 0.3059], ["H", "4c", 0.2153, 0.3404, 0.6489], ["H", "4c", 0.2415, 0.7826, 0.2313]], "relaxed_in": "r²SCAN", "starting_structure": "a measured one from the Crystallography Open Database"}, "values": {"net_doping_per_cm3": [1e+18, 1e+19, 1e+20, 1e+21], "seebeck_coefficient_microvolt_per_K": {"300 K": [-695, -497, -297, -90], "600 K": [-742, -543, -344, -143], "900 K": [-768, -569, -370, -169]}, "seebeck_coefficient_with_scattering_by_density_of_states_microvolt_per_K": {"300 K": [-686, -488, -289, -84], "600 K": [-739, -540, -342, -142], "900 K": [-769, -571, -372, -172]}, "seebeck_coefficient_by_axis_microvolt_per_K": {"best conducting": {"300 K": [-695, -496, -297, -89], "600 K": [-740, -542, -343, -141], "900 K": [-766, -568, -369, -168]}, "second": {"300 K": [-690, -491, -292, -81], "600 K": [-744, -545, -347, -148], "900 K": [-776, -577, -379, -180]}, "third": {"300 K": [-770, -573, -381, -229], "600 K": [-815, -617, -418, -212], "900 K": [-809, -611, -412, -204]}}, "conductivity_over_relaxation_time_1e18_per_ohm_m_s": {"300 K": [0.0073, 0.073, 0.72, 5.4], "600 K": [0.0037, 0.037, 0.36, 2.9], "900 K": [0.0024, 0.024, 0.23, 2.0]}, "conductivity_over_relaxation_time_by_axis_1e18_per_ohm_m_s": {"best conducting": {"300 K": [0.021, 0.21, 2.0, 15], "600 K": [0.01, 0.1, 1.0, 8.2], "900 K": [0.0066, 0.066, 0.65, 5.5]}, "second": {"300 K": [0.0012, 0.012, 0.11, 0.82], "600 K": [0.00058, 0.0057, 0.056, 0.45], "900 K": [0.00038, 0.0038, 0.037, 0.32]}, "third": {"300 K": [0.00015, 0.0015, 0.014, 0.15], "600 K": [0.00015, 0.0015, 0.015, 0.15], "900 K": [0.00013, 0.0013, 0.013, 0.12]}}, "fermi_level_above_the_conduction_band_bottom_eV": {"300 K": [-0.17, -0.11, -0.05, 0.03], "600 K": [-0.38, -0.26, -0.14, -0.01], "900 K": [-0.61, -0.43, -0.25, -0.06]}, "conductivity_mass_in_electron_masses": {"300 K": [3.8, 3.8, 3.9, 5.2], "600 K": [7.6, 7.6, 7.8, 9.6], "900 K": [12, 12, 12, 14]}, "seebeck_mass_in_electron_masses": {"300 K": [4.8, 4.8, 4.6, 3.2], "600 K": [3.4, 3.4, 3.4, 2.8], "900 K": [2.8, 2.8, 2.8, 2.4]}, "highest_power_factor_over_relaxation_time_1e10_W_per_m_K2_s": {"300 K": 8.2, "600 K": 6.9, "900 K": 5.9}, "doping_at_that_power_factor_per_cm3": {"300 K": 3e+20, "600 K": 5e+20, "900 K": 7e+20}, "seebeck_coefficient_at_that_power_factor_microvolt_per_K": {"300 K": -196, "600 K": -201, "900 K": -203}, "gap_of_these_bands_eV": 4.67}, "ground_state": {"method": "r²SCAN", "program": "dft", "energy_above_hull_meV_per_atom": 0, "magnetic_order": "none"}, "notes_on_the_results": {"notes": ["The bands have a gap of 4.67 eV, against a gap of 4.67 eV without spin–orbit coupling.", "The sums count the calculated bands' states within 1.2 eV of the band edges, with BoltzTraP2's limit on the Fermi function's argument (fd._FD_XMAX) set to 60. For the second set, our script finds the mean squared velocity at each energy in bins of 0.005 meV, on up to eight randomly shifted k-meshes.", "BoltzTraP2 interpolated the bands from 874 k-points that symmetry leaves distinct, and misses further points near the edges by about 1 meV. The crystal's lattice planes lie up to 16.8 Å apart, so each k-point near a band edge was put on a line of 16 across the zone, at right angles to those planes. As a check, the sums were repeated with lines of half as many, and with a Fourier series that is smoother from one line to the next, each time with other random shifts. That changes the given tables of Seebeck coefficients and conductivities by 4% or less, with a coefficient's size taken as at least 86 μV/K and at most 500.", "The values without an axis are for grains of all orientations side by side. In so low a symmetry the axes are the conductivity's principal ones, which are found anew at each doping and temperature. It can conduct under 5% as well along the third as it does at best, so the coefficient there is of little use."]}, "run_times": {"this_property": ["r²SCAN+SOC single point with band energies, 2 runs (80 atoms, 15 k-points): 1.7 min (bands at 21 k-points) and 4.2 min (bands at 99 k-points) on 16 vCPUs (Intel Xeon).", "r²SCAN+SOC single point with band energies, 4 runs (80 atoms, 15 k-points, bands at 199 k-points): 6.0 to 21 min each on 16 vCPUs (Intel Xeon), summing to 46 min.", "BoltzTraP2, band interpolation and Boltzmann transport, 3 runs (80 atoms, 24 bands): from 31 s (442 irreducible k-points) to 61 s (874 irreducible k-points) on 4 vCPUs (AMD EPYC), summing to 2.5 min.", "Together these used 14 vCPU-hours."]}}